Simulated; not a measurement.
{"formula": "AsTeSe2", "space_group": "P1", "property": "large polarons", "method": {"name": "r²SCAN+rVV10, by Fröhlich's model and Feynman's solution of it, from the band masses, the Born charges and the vibrations at Γ, with the response to a field in r²SCAN", "program": "dft", "known_error": "In our tests on six simple semiconductors and halides, the electrons' coupling lay within 20% of the value that follows from measurements in five (listed by Devreese, arXiv:cond-mat/0004497) and was half of it in CuCl (whose measured phonon we took from memory), and holes, edges of d or f bands and compounds of Pb, Bi or Po weren't tested."}, "notes": ["Spin–orbit coupling is left out. Where an edge is made of the levels of As or Te or Se, other than s levels, it can change that carrier's mass severalfold, and the other values change with the mass.", "Masses are in electron masses, at the polar phonons' energy from each band edge, and α is the Fröhlich coupling. The model leaves out short-range forces, which can trap a carrier whatever its α.", "Here k is in the reciprocal vectors of the cell that is given.", "The remaining notes are on the crystal's structure and ground state.", "Without spin–orbit coupling, a narrow gap in r²SCAN+rVV10 of a compound of Sb, Te, Hg or Tl can be too wide as well as too narrow."], "caution": "Some of these results are doubtful; see the notes after them.", "structure": {"cell": {"a": 4.731, "b": 6.494, "c": 9.32, "alpha": 83.84, "beta": 103.87, "gamma": 113.53}, "sites": [["As", "1a", 0, 0, 0], ["As", "1a", 0.3457, 0.4919, 0.7896], ["Te", "1a", 0.1882, 0.0903, 0.4046], ["Te", "1a", 0.127, 0.4928, 0.3755], ["Se", "1a", -0.1098, 0.4771, 0.5986], ["Se", "1a", 0.0659, 0.3917, -0.0098], ["Se", "1a", 0.5315, 0.8936, 0.8015], ["Se", "1a", 0.7211, 0.8827, 0.1993]], "relaxed_in": "r²SCAN+rVV10", "starting_structure": "a calculated one from the Alexandria database"}, "values": {"electron_frohlich_coupling": null, "electron_polaron_binding_meV": null, "electron_polaron_mass_m_e": null, "hole_frohlich_coupling": null, "hole_polaron_binding_meV": null, "hole_polaron_mass_m_e": null, "mean_longitudinal_polar_phonon_meV": null}, "ground_state": {"method": "r²SCAN+rVV10", "program": "dft", "energy_above_hull_meV_per_atom": 67, "magnetic_order": "none"}, "notes_on_the_results": {"notes": ["A polar vibration is so soft that the coupling depends on small errors in the forces. The lowest polar one lies at 32 cm⁻¹, and its kinetic energy is 40% Se, 34% Te and 26% As. Adding (2.5 meV)² to the square of each vibration's energy changes the coupling by more than our limit of 8%.", "ε∞ is 8.11 and ε₀ is 9.29, and 1/ε∞ − 1/ε₀, as a mean over directions, is 0.0151. The longitudinal polar modes that screen most lie between 5 and 30 meV. One mean stands for them only roughly. Of all this, only ε∞ counts as a value.", "Electrons, at the zone-boundary point k = (0, 0.5, 0): the conductivity mass is 0.71, and α uses ⟨√m⟩² = 0.86. Summed over the polar modes, α is 0.42, and with a mean phonon of 17 meV the length √(ħ/2mω) is 15.9 Å. The polaron is bound by 7.4 meV, and its mass is 0.77. With the band's anisotropy, the coupling is taken to add to the polaron's mass as α = 0.50 would in a round band. By direction and band, the masses run from about 0.35 to 2.8 or more, so one mass stands for them only roughly. None of these numbers for the electrons counts as a value, since they rest on that soft vibration.", "Holes, at a point near k = (−0.5, 0.46, 0.42): the conductivity mass is 1.0, and α uses ⟨√m⟩² = 1.2. Summed over the polar modes, α is 0.48, and with a mean phonon of 18 meV the length √(ħ/2mω) is 13.7 Å. The polaron is bound by 8.5 meV, and its mass is 1.1. With the band's anisotropy, the coupling is taken to add to the polaron's mass as α = 0.57 would in a round band. By direction and band, the masses run from about 0.53 to 3.1 or more, so one mass stands for them only roughly. Another valley at the zone-boundary point k = (0.5, 0, −0.5), 0.14 eV further from the gap, is left out. None of these numbers for the holes counts as a value, since they rest on that soft vibration.", "With so narrow a calculated gap, ε∞ and a light band's mass can be far off, and the polarons' values with them.", "The remaining notes are on the crystal's structure and ground state.", "The crystal's relaxation moved far from the starting structure."]}, "run_times": {"this_property": ["r²SCAN+rVV10 finite-difference Γ-point phonons with their ground state (8 atoms, 105 k-points): 5.0 min on 16 vCPUs (AMD EPYC).", "r²SCAN DFPT permittivity and Born charges with their ground state (8 atoms, 105 k-points, further k-points of its own for the field's response): 82 s on 16 vCPUs (AMD EPYC).", "r²SCAN+rVV10 single point with band energies, 2 runs (8 atoms, 48 k-points): 16 s (bands at 189 k-points) and 27 s (bands at 393 k-points) on 16 vCPUs (AMD EPYC).", "r²SCAN+rVV10 single point with band energies, 4 runs (8 atoms, 48 k-points): from 12 s (bands at 1 k-point) to 23 s (bands at 22 k-points) on 4 vCPUs (AMD EPYC), summing to 76 s.", "Together these used 2.0 vCPU-hours."]}}